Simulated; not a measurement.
{"formula": "Li3GaSiO5", "space_group": "Pna2_1", "property": "phonon spectrum", "method": {"name": "harmonic phonons by finite displacements in r²SCAN", "program": "The DFT code for the forces and phonopy 4.13 for the interpolation, with our own scripts for the force constants and sums", "known_error": "In our tests of r²SCAN on insulators without moments, the highest optical frequency at Γ, without any longitudinal shift, was typically 1.3% from the measured one (91 crystals) and the entropy at 298 K 1.2% (62), with nine in ten within about 6 and 4%, but one soft polar mode was 30% too low."}, "notes": ["The force constants are from frozen waves at 8 distinct wavevectors, on a superlattice that is at least 9 Å across.", "The LO–TO splitting is from Born charges and ε∞ found by perturbation theory with r²SCAN.", "The optical frequencies at Γ are without the shift of the longitudinal modes.", "On a superlattice under 10 Å across the displacements may be off by 5% or more, since it has few of the long waves on which they rest.", "The sums over the modes are given whether or not the crystal survives to each temperature, and leave out anharmonicity and thermal expansion.", "An instability between the calculated wavevectors could be missed, as could a weak one to a uniform strain.", "The Debye temperature is that of a Debye spectrum with the same mean frequency, and can lie far from the usual one, which rests on the sound waves.", "The dispersion's lines are in the reciprocal axes of the conventional cell, and run from Γ up to the wave that doubles the primitive cell. A point with * is interpolated, which is least sure for the lowest branches, and can make a real mode imaginary. At ζ = 0 the longitudinal modes have their shift for that direction. On a superlattice under 10 Å across, a low mode with * can be off by half or more, as one was in our test of HfVGe. Only the lowest and the highest modes are listed, and … stands for the rest.", "Wavevectors q are in the reciprocal axes of the conventional cell.", "The remaining notes are on the crystal's structure and ground state.", "The gap in r²SCAN is typically 20 to 30% too narrow, by our tests."], "values": {"has_imaginary_modes": false, "highest_frequency_cm-1": 1080, "optical_frequencies_at_gamma_cm-1": [70, 81, 99, 103, 113, 140, 147, 147, 153, 166, 180, 186, 194, 204, 213, 224, 225, 230, 230, 239, 244, 247, 255, 265, 266, 268, 291, 294, 296, 308, 315, 321, 323, 339, 343, 351, 355, 362, 368, 370, 374, 377, 377, 382, 383, 387, 395, 395, 399, 403, 406, 410, 410, 413, 414, 415, 415, 420, 421, 425, 431, 440, 441, 442, 448, 452, 460, 461, 475, 475, 477, 477, 485, 486, 489, 496, 502, 506, 510, 512, 519, 520, 531, 538, 557, 560, 562, 569, 571, 572, 585, 594, 596, 618, 648, 651, 654, 686, 686, 733, 753, 790, 803, 805, 810, 832, 836, 840, 848, 936, 941, 947, 952, 1008, 1008, 1012, 1047], "highest_longitudinal_frequency_at_gamma_cm-1": 1080, "frequencies_at_zone_boundary_cm-1": {"q = (0, 1/2, 0)": [41, 41, 45, 45, 69, 69, 128, 128, 130, 130, 151, 151, 177, 177, 187, 187, 211, 211, 223, 223, 232, 232, 242, 242, 249, 249, 265, 265, 280, 280, 295, 295, 312, 312, 323, 323, 342, 342, 352, 352, 365, 365, 372, 372, 380, 380, 382, 382, 387, 387, 401, 401, 404, 404, 411, 411, 412, 412, 416, 416, 422, 422, 432, 432, 440, 440, 450, 450, 459, 459, 467, 467, 478, 478, 481, 481, 488, 488, 499, 499, 508, 508, 521, 521, 528, 528, 556, 556, 563, 563, 569, 569, 584, 584, 596, 596, 650, 650, 654, 654, 686, 686, 753, 753, 804, 804, 809, 809, 837, 837, 846, 846, 943, 943, 956, 956, 1008, 1008, 1047, 1047], "q = (1/2, 0, 0)": [102, 102, 110, 110, 116, 116, 122, 122, 140, 140, 157, 157, 188, 188, 195, 195, 211, 211, 214, 214, 218, 218, 233, 233, 245, 245, 260, 260, 272, 272, 287, 287, 309, 309, 318, 318, 335, 335, 341, 341, 348, 348, 373, 373, 380, 380, 380, 380, 394, 394, 397, 397, 403, 403, 406, 406, 417, 417, 418, 418, 430, 430, 431, 431, 443, 443, 446, 446, 454, 454, 464, 464, 478, 478, 482, 482, 489, 489, 497, 497, 506, 506, 528, 528, 533, 533, 544, 544, 565, 565, 576, 576, 588, 588, 591, 591, 623, 623, 656, 656, 731, 731, 734, 734, 798, 798, 805, 805, 834, 834, 844, 844, 945, 945, 957, 957, 1000, 1000, 1066, 1066], "q = (1/2, 1/2, 0)": [103, 103, 109, 109, 117, 117, 121, 121, 150, 150, 151, 151, 174, 174, 205, 205, 210, 210, 215, 215, 222, 222, 229, 229, 249, 249, 256, 256, 272, 272, 287, 287, 311, 311, 316, 316, 336, 336, 341, 341, 349, 349, 372, 372, 379, 379, 380, 380, 394, 394, 396, 396, 403, 403, 408, 408, 417, 417, 417, 417, 431, 431, 432, 432, 442, 442, 447, 447, 454, 454, 461, 461, 478, 478, 484, 484, 489, 489, 492, 492, 510, 510, 531, 531, 535, 535, 538, 538, 566, 566, 574, 574, 590, 590, 591, 591, 623, 623, 656, 656, 732, 732, 733, 733, 798, 798, 805, 805, 834, 834, 844, 844, 945, 945, 956, 956, 1001, 1001, 1066, 1066], "q = (0, 1/2, 1/2)": [109, 109, 114, 114, 142, 142, 148, 148, 150, 150, 159, 159, 160, 160, 170, 170, 175, 175, 181, 181, 187, 187, 213, 213, 235, 235, 256, 256, 263, 263, 274, 274, 289, 289, 297, 297, 322, 322, 333, 333, 347, 347, 358, 358, 368, 368, 378, 378, 383, 383, 397, 397, 411, 411, 424, 424, 428, 428, 435, 435, 436, 436, 446, 446, 450, 450, 458, 458, 467, 467, 470, 470, 486, 486, 492, 492, 500, 500, 514, 514, 526, 526, 530, 530, 548, 548, 555, 555, 563, 563, 570, 570, 603, 603, 624, 624, 635, 635, 657, 657, 686, 686, 712, 712, 817, 817, 824, 824, 869, 869, 889, 889, 943, 943, 950, 950, 1006, 1006, 1008, 1008], "q = (0, 0, 1/2)": [109, 109, 113, 113, 142, 142, 148, 148, 152, 152, 158, 158, 163, 163, 164, 164, 178, 178, 178, 178, 195, 195, 206, 206, 239, 239, 256, 256, 266, 266, 267, 267, 294, 294, 295, 295, 323, 323, 330, 330, 347, 347, 359, 359, 366, 366, 382, 382, 383, 383, 397, 397, 409, 409, 425, 425, 427, 427, 434, 434, 437, 437, 447, 447, 452, 452, 457, 457, 469, 469, 469, 469, 485, 485, 492, 492, 501, 501, 512, 512, 527, 527, 530, 530, 548, 548, 558, 558, 560, 560, 571, 571, 604, 604, 623, 623, 635, 635, 657, 657, 686, 686, 712, 712, 817, 817, 824, 824, 869, 869, 889, 889, 944, 944, 950, 950, 1006, 1006, 1009, 1009], "q = (1/2, 1/2, 1/2)": [131, 131, 134, 134, 148, 148, 150, 150, 167, 167, 170, 170, 178, 178, 183, 183, 195, 195, 200, 200, 212, 212, 217, 217, 228, 228, 229, 229, 258, 258, 263, 263, 285, 285, 289, 289, 320, 320, 325, 325, 339, 339, 346, 346, 356, 356, 363, 363, 379, 379, 381, 381, 404, 404, 407, 407, 412, 412, 423, 423, 440, 440, 448, 448, 454, 454, 460, 460, 475, 475, 488, 488, 490, 490, 500, 500, 506, 506, 514, 514, 528, 528, 536, 536, 540, 540, 550, 550, 574, 574, 577, 577, 605, 605, 607, 607, 642, 642, 645, 645, 708, 708, 709, 709, 822, 822, 823, 823, 878, 878, 878, 878, 939, 939, 940, 940, 1024, 1024, 1024, 1024], "q = (1/2, 0, 1/2)": [132, 132, 132, 132, 148, 148, 148, 148, 168, 168, 168, 168, 181, 181, 181, 181, 200, 200, 200, 200, 213, 213, 213, 213, 229, 229, 229, 229, 260, 260, 260, 260, 288, 288, 288, 288, 322, 322, 322, 322, 342, 342, 342, 342, 360, 360, 360, 360, 380, 380, 380, 380, 405, 405, 405, 405, 417, 417, 417, 417, 445, 445, 445, 445, 455, 455, 455, 455, 481, 481, 481, 481, 496, 496, 496, 496, 510, 510, 510, 510, 531, 531, 531, 531, 546, 546, 546, 546, 575, 575, 575, 575, 606, 606, 606, 606, 644, 644, 644, 644, 709, 709, 709, 709, 822, 822, 822, 822, 878, 878, 878, 878, 939, 939, 939, 939, 1024, 1024, 1024, 1024]}, "dispersion_cm-1": {"(ζ, 0, 0)": {"ζ = 0": [0, 0, 0, 70, 81, 99, 103, 113, 140, 147, 147, 156, 166, 180, 186, 194, 204, "…", 985, 1008, 1008, 1012, 1080], "ζ = 1/4*": [56, 61, 89, 93, 98, 101, 114, 136, 143, 148, 152, 162, 164, 184, 191, "…", 974, 996, 1004, 1049, 1074], "ζ = 1/2": [102, 102, 110, 110, 116, 116, 122, 122, 140, 140, 157, 157, 188, 188, 195, 195, 211, 211, 214, 214, 218, 218, 233, 233, 245, 245, 260, 260, 272, 272, "…", 844, 844, 945, 945, 957, 957, 1001, 1001, 1066, 1066]}, "(0, ζ, 0)": {"ζ = 0": [0, 0, 0, 70, 81, 99, 103, 113, 140, 147, 148, 153, 166, 180, 186, 195, 204, "…", 952, 958, 1008, 1008, 1047, 1047], "ζ = 1/4*": [21, 23, 35, 60, 67, 97, 112, 114, 142, 144, 147, 149, 172, 180, 186, "…", 954, 958, 1008, 1008, 1047, 1047], "ζ = 1/2": [41, 41, 45, 45, 69, 69, 128, 128, 130, 130, 151, 151, 177, 177, 187, 187, 211, 211, 223, 223, 232, 232, 242, 242, 249, 249, 265, 265, 280, 280, "…", 846, 846, 943, 943, 956, 956, 1008, 1008, 1047, 1047]}, "(0, 0, ζ)": {"ζ = 0": [0, 0, 0, 70, 81, 99, 103, 113, 140, 147, 147, 153, 166, 180, 186, 194, 206, "…", 975, 1008, 1009, 1012, 1047], "ζ = 1/4*": [66, 68, 92, 98, 104, 116, 126, 146, 149, 150, 152, 164, 167, 171, 177, "…", 968, 1006, 1007, 1010, 1026], "ζ = 1/2": [109, 109, 113, 113, 142, 142, 148, 148, 152, 152, 158, 158, 163, 163, 164, 164, 178, 178, 179, 179, 195, 195, 206, 206, 239, 239, 256, 256, 266, 266, "…", 889, 889, 944, 944, 950, 950, 1006, 1006, 1009, 1009]}}, "density_of_states": {"bin_width_cm-1": 100, "percent_of_modes": [2, 13, 13, 15, 21, 14, 5, 3, 6, 3, 3]}, "mean_frequency_cm-1": 456, "mean_frequency_by_element_cm-1": {"Li": 420, "Ga": 254, "Si": 582, "O": 492}, "debye_temperature_of_the_mean_frequency_K": 874, "widest_gap_cm-1": 47, "branch_groups": [{"branches": 100, "range_cm-1": [0, 661], "kinetic_energy_percent": {"O": 46, "Li": 36, "Ga": 12}}, {"branches": 4, "range_cm-1": [686, 753], "kinetic_energy_percent": {"O": 86}}, {"branches": 8, "range_cm-1": [790, 889], "kinetic_energy_percent": {"O": 78, "Si": 19}}, {"branches": 4, "range_cm-1": [936, 985], "kinetic_energy_percent": {"O": 63, "Si": 36}}, {"branches": 4, "range_cm-1": [996, 1080], "kinetic_energy_percent": {"O": 54, "Si": 45}}], "zero_point_energy_meV_per_atom": 84.7, "vibrational_free_energy_meV_per_atom": {"50 K": 85, "100 K": 84, "200 K": 79, "298 K": 67, "600 K": 0, "1000 K": -143}, "vibrational_entropy_J_per_K_mol_atoms": {"50 K": 0.5, "100 K": 2.4, "200 K": 8.3, "298 K": 14.1, "600 K": 28.0, "1000 K": 39.8}, "isochoric_heat_capacity_J_per_K_mol_atoms": {"50 K": 1.3, "100 K": 5.0, "200 K": 12.3, "298 K": 16.9, "600 K": 22.2, "1000 K": 23.9}, "isochoric_specific_heat_at_298_K_J_per_g_K": 0.849, "mean_on_site_force_constant_N_per_m": {"Li": 77, "Ga": 394, "Si": 737, "O": 288}, "rms_displacement_along_one_axis_at_298_K_Å": {"Li": 0.103, "Ga": 0.07, "Si": 0.067, "O": 0.082}, "rms_displacement_along_one_axis_at_0_K_Å": {"Li": 0.08, "Ga": 0.037, "Si": 0.042, "O": 0.055}, "rms_displacement_by_axis_at_298_K_Å": {"Li": {"a": 0.102, "b": 0.101, "c": 0.107}, "Ga": {"a": 0.068, "b": 0.073, "c": 0.07}, "Si": {"a": 0.068, "b": 0.068, "c": 0.064}, "O": {"a": 0.082, "b": 0.082, "c": 0.082}}}, "structure": {"cell": {"a": 5.376, "b": 15.544, "c": 4.846}, "sites": [["Li", "4a", 0.1647, 0.0053, 0], ["Li", "4a", 0.167, 0.593, 0.0032], ["Li", "4a", 0.1776, 0.1952, 0.0035], ["Ga", "4a", 0.1684, 0.8009, 0.0049], ["Si", "4a", 0.1665, 0.4024, 0.9997], ["O", "4a", 0.119, 0.6015, 0.4017], ["O", "4a", 0.1597, 0.2034, 0.4076], ["O", "4a", 0.1821, 0.3949, 0.3427], ["O", "4a", 0.1838, 0.9859, 0.3994], ["O", "4a", 0.1867, 0.8132, 0.3876]], "relaxed_in": "r²SCAN", "starting_structure": "a calculated one from the Materials Project"}, "ground_state": {"method": "r²SCAN", "program": "dft", "energy_above_hull_meV_per_atom": 0, "magnetic_order": "none"}, "notes_on_the_results": {"notes": ["The zone's boundary is listed only where a wave doubles the cell. The softest mode there has 39% of its kinetic energy on Ga, 39% on O and 13% on Si, and moves the atoms mostly along a."]}, "run_times": {"this_property": ["r²SCAN single point, 271 runs: from 11 s (40 atoms, 64 k-points) to 84 s (80 atoms, 32 k-points) on 16 vCPUs, summing to 2.8 h.", "r²SCAN DFPT permittivity and Born charges with their ground state (40 atoms, 24 k-points, further k-points of its own for the field's response): 27 s on 16 vCPUs (Intel Xeon).", "phonopy, phonon spectrum and thermal properties from given force constants (40 atoms): 9 s on 4 vCPUs (AMD EPYC).", "phonopy, phonon density of states from given force constants (40 atoms): 4 s on 4 vCPUs (AMD EPYC).", "phonopy, phonon dispersion from given force constants (40 atoms): 2 s on 4 vCPUs (AMD EPYC).", "Together these used 46 vCPU-hours."]}}